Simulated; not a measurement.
{"formula": "Ag3AmSe3", "space_group": "R-3", "property": "plasma frequency and Fermi velocity", "method": {"name": "r²SCAN", "program": "The DFT code and BoltzTraP2 26.3.1", "known_error": "In our tests on 28 metals, its plasma frequencies missed the measured ones by 13% in the median and were mostly too high, most of all in the magnets Fe and FeSn, at 1.7 and 2.6 times the measured."}, "notes": ["BoltzTraP2 interpolated the bands from 332 irreducible k-points. The sums over the Fermi surface are at 300 K, without spin–orbit coupling. The plasma frequency is Drude's, unscreened. All electrons are taken to have one mean free path λ, which isn't calculated. Correlations that make electrons heavier are left out.", "In reality an actinide's 5f bands are much changed by spin–orbit coupling and by correlation, which are left out, so these figures are only a rough guide wherever those bands reach the Fermi level.", "These are the figures of the magnetic order that is given, and can change much with that order.", "The remaining notes are on the crystal's structure and ground state.", "Nearly all the compounds of Am from which the hull is built are copies of like elements' compounds, so a missing competing phase is likelier than usual.", "A partly filled 5f shell has several states in r²SCAN, and a calculation can end in one that is up to 0.1 eV per atom above the lowest, with another gap and another ranking of the magnetic orders. In our tests against measurement, r²SCAN bound trivalent americium too weakly, by about 0.8 eV for each Am atom, and tetravalent by 0.4. So it can make americium divalent where it really isn't.", "The ground state's moments on americium are the spins alone, without the orbital moments that spin–orbit coupling brings. In trivalent americium, the usual kind, the orbital moment cancels the spin, so americium may really have no moment.", "r²SCAN puts the filled 5f levels of americium too high and the empty ones too low, which can close a gap, and then makes its magnetic order unreliable.", "r²SCAN can give a metal moments that are too large, or that the real one lacks, and can choose the wrong order."], "values": {"plasma_frequency_eV": 1.15, "rms_fermi_velocity_1e5_m_per_s": 1.67, "resistivity_times_mean_free_path_1e-16_ohm_m2": 67.0, "lowest_plasma_frequency_eV": 1.03, "highest_plasma_frequency_eV": 1.36, "resistivity_times_mean_free_path_along_best_axis_1e-16_ohm_m2": 49.3, "resistivity_times_mean_free_path_along_worst_axis_1e-16_ohm_m2": 81.6, "spin_polarisation_of_current_percent": 100}, "structure": {"cell": {"a": 7.485, "c": 21.057}, "sites": [["Ag", "18f", 0.003, 0.344, 0.3729], ["Am", "6c", 0, 0, 0.1665], ["Se", "18f", 0.0008, 0.6658, 0.4245]], "relaxed_in": "r²SCAN", "starting_structure": "a guess, made by putting other elements into another crystal's structure, with its cell estimated from like compounds, by learned potentials and a fit to DFT's volumes"}, "ground_state": {"method": "r²SCAN", "program": "dft", "energy_above_hull_meV_per_atom": 6, "magnetic_order": "ferromagnetic"}, "notes_on_the_results": {"notes": ["The plasma frequency is 1.03 eV in the ab plane and 1.36 along c, with a root mean square of 1.15.", "The resistivity times λ is 81.6 × 10⁻¹⁶ Ω m² in the ab plane and 49.3 along c, with a harmonic mean of 67.0.", "The mean plasma frequency is 1.15 eV for the majority spin and 0.00 eV for the minority spin, which add in squares. In these sums the two spins have 0.44 and 0.00 states per eV and atom. With one relaxation time, the current's spin polarisation is 100%, in favour of the majority spin.", "The remaining notes are on the crystal's structure and ground state.", "Spin–orbit coupling takes the ground state's density of states at the Fermi level from 0.45 to 0.55 per eV per atom."]}, "run_times": {"this_property": ["r²SCAN single point with band energies, 5 runs (14 atoms, 392 k-points, spin-polarised): from 2.3 min (bands at 125 k-points) to 7.9 min (bands at 320 k-points) on 16 vCPUs (Intel Xeon), summing to 22 min.", "BoltzTraP2, band interpolation and Boltzmann transport, 3 runs (14 atoms, 9 bands): from 3 s (43 irreducible k-points) to 5 s (332 irreducible k-points) on 4 vCPUs (AMD EPYC), summing to 12 s.", "Together these used 5.8 vCPU-hours."]}}